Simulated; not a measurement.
{"formula": "Sc6SbSe2S3", "space_group": "C2/m", "property": "plasma frequency and Fermi velocity", "method": {"name": "r²SCAN", "program": "The DFT code and BoltzTraP2 26.3.1", "known_error": "In our tests on 28 metals, its plasma frequencies missed the measured ones by 13% in the median and were mostly too high, most of all in the magnets Fe and FeSn, at 1.7 and 2.6 times the measured."}, "notes": ["BoltzTraP2 interpolated the bands from 1897 irreducible k-points. The sums over the Fermi surface are at 300 K, without spin–orbit coupling. The plasma frequency is Drude's, unscreened. All electrons are taken to have one mean free path λ, which isn't calculated. Correlations that make electrons heavier are left out."], "values": {"plasma_frequency_eV": 3.25, "rms_fermi_velocity_1e5_m_per_s": 4.38, "resistivity_times_mean_free_path_1e-16_ohm_m2": 22.0, "lowest_plasma_frequency_eV": 2.49, "highest_plasma_frequency_eV": 3.68, "resistivity_times_mean_free_path_along_best_axis_1e-16_ohm_m2": 18.1, "resistivity_times_mean_free_path_along_worst_axis_1e-16_ohm_m2": 35.4}, "structure": {"cell": {"a": 16.747, "b": 3.796, "c": 7.705, "beta": 104.24}, "sites": [["Sc", "4i", 0.161, 0, 0.5963], ["Sc", "4i", 0.1752, 0, 0.0664], ["Sc", "4i", 0.4939, 0, 0.2715], ["Sb", "2a", 0, 0, 0], ["Se", "4i", 0.3317, 0, 0.6656], ["S", "2c", 0, 0, 0.5], ["S", "4i", 0.3335, 0, 0.1706]], "relaxed_in": "r²SCAN", "starting_structure": "a calculated one from the Alexandria database"}, "ground_state": {"method": "r²SCAN", "program": "dft", "energy_above_hull_meV_per_atom": 62, "magnetic_order": "none"}, "notes_on_the_results": {"notes": ["The plasma frequency is 3.68 eV at 22° from [101], 3.47 along b and 2.49 at 20° from [10−1], with a root mean square of 3.25. On their own k-mesh, these sums have 0.42 states per eV and atom at the Fermi level.", "The resistivity times λ is 18.1 × 10⁻¹⁶ Ω m² at 23° from [101], 19.0 along b and 35.4 at 18° from [10−1], with a harmonic mean of 22.0."]}, "run_times": {"this_property": ["r²SCAN single point with band energies, 7 runs (12 atoms, 192 k-points): from 13 s (bands at 86 k-points) to 64 s (bands at 1,897 k-points) on 16 vCPUs (AMD EPYC), summing to 3.1 min.", "BoltzTraP2, band interpolation and Boltzmann transport, 4 runs (12 atoms, 7 bands): from 3 s (262 irreducible k-points) to 19 s (1,897 irreducible k-points) on 4 vCPUs (AMD EPYC), summing to 32 s.", "Together these used 52 vCPU-minutes."]}}